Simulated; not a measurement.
{"formula": "Cs3CrBr6", "space_group": "P2_1/c", "property": "orbital make-up of the electronic states", "method": {"name": "r²SCAN+U+rVV10 (U = 1 eV on Cr), with Löwdin's projections of the states", "program": "our DFT code", "known_error": "In our tests on eleven compounds of Cr to Ni, VASP's U, which acts on other orbitals than our DFT code's, gave the d states 1 to 9 points more of the valence edge, in one made the lowest empty state another band's, and moved the d states' centre up by up to 0.4 eV and the anion's p down by up to 0.6 in the five where those were compared, while another choice of orbitals often changes a share by 10 to 60% of itself."}, "notes": ["Our DFT code projects the states on free atoms' orbitals, made orthogonal by Löwdin's method, and our own script averages over energy, so counts and shares are approximate.", "A shell's centre is the mean energy of the middle 80% of its filled states, over all its element's atoms, and its marks are the means around their 10% and 90% points. Its count includes its share of the bonds, so a formally empty shell has one too.", "Energies are from the valence-band top, and states are counted down to −17 eV. A shell may have gaps between its marks, so its centre is a mean and needn't be a level. Weight in a distant band can pull a mark far out, and the centre too.", "The U lowers the filled states of the shell that it acts on and raises the empty ones, so these figures depend on its size.", "The shares of the highest filled and the lowest empty state are means over any states that are degenerate with them. Those within 0.3 eV can differ, since a flatter band nearby can outweigh that state.", "The rest of the states lies in shells that aren't named, such as most elements' outer s, or in no orbital, as between the atoms. Most metals' empty p shells aren't projected on, so their neighbours' counts and shares take in part of that weight.", "The empty d shell of Cs isn't projected on, so the other atoms' shares take in part of that weight.", "These states are calculated without spin–orbit coupling, which would split Br 4p and Cs 5p.", "The remaining notes are on the crystal's structure and ground state.", "In our tests on five chlorides and bromides, the gap in r²SCAN with a U was up to 1.5 eV too narrow.", "r²SCAN+U+rVV10 can choose the wrong magnetic order, or give one to a crystal that really has none."], "caution": "The crystal's structure or ground state is in some doubt; see the notes after the results.", "values": {"filled_shells": {"Cs 5p": {"electrons_per_atom": 6.0, "centre_eV": -6.7, "lower_mark_eV": -6.9, "upper_mark_eV": -6.6}, "Cr 3d": {"electrons_per_atom": 4.5, "centre_eV": -1.9, "lower_mark_eV": -3.2, "upper_mark_eV": -0.4}, "Br 4p": {"electrons_per_atom": 5.6, "centre_eV": -1.12, "lower_mark_eV": -2.5, "upper_mark_eV": -0.1}}, "shares_within_0.3_eV_of_the_valence_band_top_percent": {"Br 4p": 98, "Cr 3d": 1, "the rest": 2}, "shares_within_0.3_eV_of_the_conduction_band_bottom_percent": {"Cr 3d": 57, "Br 4p": 37, "the rest": 7}, "shares_of_the_highest_filled_state_percent": {"Br 4p": 98, "the rest": 2}, "shares_of_the_lowest_empty_state_percent": {"Cr 3d": 58, "Br 4p": 33, "the rest": 9}}, "structure": {"cell": {"a": 7.781, "b": 8.489, "c": 14.015, "beta": 123.82}, "sites": [["Cs", "2a", 0, 0, 0], ["Cs", "4e", 0.2817, 0.0691, 0.7542], ["Cr", "2d", 0.5, 0, 0.5], ["Br", "4e", 0.2217, 0.0164, 0.2882], ["Br", "4e", 0.2548, 0.6525, 0.0301], ["Br", "4e", 0.3816, 0.2423, 0.0362]], "relaxed_in": "r²SCAN+U+rVV10 (U = 1 eV on Cr)", "starting_structure": "a calculated one from the Alexandria database"}, "ground_state": {"method": "r²SCAN+U+rVV10", "program": "our DFT code", "energy_above_hull_meV_per_atom": 56, "magnetic_order": "antiferromagnetic", "kind_of_order_is_decided_in_this_method": false}, "notes_on_the_results": {"notes": ["The highest energy at which Cs 5p holds most of the states is −6.58 eV, and the next band begins 3.15 eV above that.", "The remaining notes are on the crystal's structure and ground state.", "The magnetic order is undecided, since the lowest states are too close to rank with confidence. The spins lie 7.8 Å or more apart and hardly couple, so they would be paramagnetic at all but the lowest temperatures."]}, "run_times": {"this_property": ["Our DFT code, r²SCAN+U+rVV10 single point with density of states (20 atoms, 36 k-points, 245-point k-mesh for the density of states, spin-polarised): 4.1 min on 16 vCPUs (AMD EPYC)."]}}